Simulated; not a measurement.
{"formula": "AlMoO(PO4)2", "space_group": "P4/ncc", "property": "Raman spectrum", "method": {"name": "harmonic modes at Γ, from force constants by displacements in r²SCAN+U, and Raman tensors by perturbation theory in PBEsol, with Placzek's formula for a powder's areas at 532 nm and 300 K, off resonance", "program": "The DFT code, with our own scripts for the modes, their symmetries and their areas", "known_error": "In our tests on 11 magnets with a gap, ten of them with a U, half of 62 measured Raman lines were met within 1.2%, and nine in ten within 3.8%."}, "notes": ["Strongest means of largest area. Widths aren't calculated, and a narrow line may stand taller.", "At third order the DFT code takes a magnet only in a GGA without a U, whose gap is usually far too narrow, and the response may then be several times too large. So the lines' areas, the permittivity and any longitudinal frequency are unsettled, and nothing that rests on them counts as a value.", "Only a few kinds of bond are examined in naming a mode's motion, so it may also stretch others.", "Scattering by magnons is left out.", "The remaining notes are on the crystal's structure and ground state.", "The gap in r²SCAN+U may be too narrow, but a U on Mo or W can also open a gap in a crystal that is really a metal.", "r²SCAN+U can choose the wrong magnetic order, or give one to a crystal that really has none.", "A U can give moments to a compound with one d electron that really has none, as it does the metal SrVO₃, and VO₂, whose ions really pair."], "caution": "Some of these results are doubtful; see the notes after them.", "structure": {"origin_choice": 2, "cell": {"a": 8.812, "c": 8.718}, "sites": [["Al", "4b", 0.75, 0.25, 0], ["Mo", "4c", 0.25, 0.25, 0.1708], ["P", "8f", 0.0651, 0.9349, 0.25], ["O", "4c", 0.25, 0.25, 0.4793], ["O", "16g", 0.085, 0.1067, 0.2265], ["O", "16g", 0.1178, 0.6512, 0.6084]], "relaxed_in": "r²SCAN+U (U = 2.7 eV on Mo)", "starting_structure": "a measured one from the Crystallography Open Database"}, "values": {"lines_allowed_by_symmetry": 47, "strongest_line_cm-1": null, "strongest_line_percent_of_area": null, "strongest_line_efficiency_1e-9_per_cm_per_sr": null, "total_efficiency_1e-9_per_cm_per_sr": null, "lines": [{"frequency_cm-1": 45, "symmetry": "A1g", "area_percent_of_strongest": null, "kinetic_energy_and_motion": "O 67%, Mo 31%"}, {"frequency_cm-1": 52, "symmetry": "Eg", "area_percent_of_strongest": null, "kinetic_energy_and_motion": "O 89%"}, {"frequency_cm-1": 83, "symmetry": "Eg", "area_percent_of_strongest": null, "kinetic_energy_and_motion": "O 76%, P 18%"}, {"frequency_cm-1": 89, "symmetry": "B1g", "area_percent_of_strongest": null, "kinetic_energy_and_motion": "O 56%, P 30%"}, {"frequency_cm-1": 92, "symmetry": "Eg", "area_percent_of_strongest": null, "kinetic_energy_and_motion": "O 44%, Mo 29%, P 18%"}, {"frequency_cm-1": 130, "symmetry": "Eg", "area_percent_of_strongest": null, "kinetic_energy_and_motion": "O 48%, Mo 25%, P 19%"}, {"frequency_cm-1": 176, "symmetry": "Eg", "area_percent_of_strongest": null, "kinetic_energy_and_motion": "O 84%"}, {"frequency_cm-1": 180, "symmetry": "A1g", "area_percent_of_strongest": null, "kinetic_energy_and_motion": "Mo 50%, O 46%"}, {"frequency_cm-1": 193, "symmetry": "B1g", "area_percent_of_strongest": null, "kinetic_energy_and_motion": "O 91%"}, {"frequency_cm-1": 194, "symmetry": "Eg", "area_percent_of_strongest": null, "kinetic_energy_and_motion": "O 71%, Mo 20%"}, {"frequency_cm-1": 196, "symmetry": "B2g", "area_percent_of_strongest": null, "kinetic_energy_and_motion": "O 99%"}, {"frequency_cm-1": 219, "symmetry": "B2g", "area_percent_of_strongest": null, "kinetic_energy_and_motion": "O 45%, P 34%, Al 21%"}, {"frequency_cm-1": 224, "symmetry": "Eg", "area_percent_of_strongest": null, "kinetic_energy_and_motion": "O 81%"}, {"frequency_cm-1": 232, "symmetry": "B1g", "area_percent_of_strongest": null, "kinetic_energy_and_motion": "O 90%"}, {"frequency_cm-1": 274, "symmetry": "Eg", "area_percent_of_strongest": null, "kinetic_energy_and_motion": "O 78%"}, {"frequency_cm-1": 276, "symmetry": "A1g", "area_percent_of_strongest": null, "kinetic_energy_and_motion": "O 74%, P 24%"}, {"frequency_cm-1": 305, "symmetry": "Eg", "area_percent_of_strongest": null, "kinetic_energy_and_motion": "O 54%, Mo 45%"}, {"frequency_cm-1": 371, "symmetry": "B2g", "area_percent_of_strongest": null, "kinetic_energy_and_motion": "O 97%"}, {"frequency_cm-1": 374, "symmetry": "Eg", "area_percent_of_strongest": null, "kinetic_energy_and_motion": "O 93%"}, {"frequency_cm-1": 388, "symmetry": "A1g", "area_percent_of_strongest": null, "kinetic_energy_and_motion": "O 96%"}, {"frequency_cm-1": 391, "symmetry": "B1g", "area_percent_of_strongest": null, "kinetic_energy_and_motion": "O 64%, Al 33%"}, {"frequency_cm-1": 398, "symmetry": "Eg", "area_percent_of_strongest": null, "kinetic_energy_and_motion": "O 57%, Al 36%"}, {"frequency_cm-1": 407, "symmetry": "Eg", "area_percent_of_strongest": null, "kinetic_energy_and_motion": "O 89%"}, {"frequency_cm-1": 425, "symmetry": "B1g", "area_percent_of_strongest": null, "kinetic_energy_and_motion": "O 80%"}, {"frequency_cm-1": 443, "symmetry": "Eg", "area_percent_of_strongest": null, "kinetic_energy_and_motion": "O 77%, Mo 18%"}, {"frequency_cm-1": 447, "symmetry": "B2g", "area_percent_of_strongest": null, "kinetic_energy_and_motion": "O 95%"}, {"frequency_cm-1": 458, "symmetry": "A1g", "area_percent_of_strongest": null, "kinetic_energy_and_motion": "O 100%"}, {"frequency_cm-1": 502, "symmetry": "B2g", "area_percent_of_strongest": null, "kinetic_energy_and_motion": "O 55%, Al 45%"}, {"frequency_cm-1": 528, "symmetry": "B1g", "area_percent_of_strongest": null, "kinetic_energy_and_motion": "O 54%, P 46%"}, {"frequency_cm-1": 537, "symmetry": "Eg", "area_percent_of_strongest": null, "kinetic_energy_and_motion": "O 43%, Al 27%, P 19%"}, {"frequency_cm-1": 576, "symmetry": "Eg", "area_percent_of_strongest": null, "kinetic_energy_and_motion": "O 48%, Al 23%, P 20%"}, {"frequency_cm-1": 633, "symmetry": "A1g", "area_percent_of_strongest": null, "kinetic_energy_and_motion": "O 61%, P 38%"}, {"frequency_cm-1": 685, "symmetry": "Eg", "area_percent_of_strongest": null, "kinetic_energy_and_motion": "O 48%, P 32%"}, {"frequency_cm-1": 698, "symmetry": "B2g", "area_percent_of_strongest": null, "kinetic_energy_and_motion": "O 49%, P 29%, Al 22%"}, {"frequency_cm-1": 717, "symmetry": "B1g", "area_percent_of_strongest": null, "kinetic_energy_and_motion": "P 37%, Al 33%, O 30%"}, {"frequency_cm-1": 739, "symmetry": "Eg", "area_percent_of_strongest": null, "kinetic_energy_and_motion": "Al 35%, P 33%, O 32%"}, {"frequency_cm-1": 975, "symmetry": "Eg", "area_percent_of_strongest": null, "kinetic_energy_and_motion": "O 60%, P 39%; stretches P–O"}, {"frequency_cm-1": 975, "symmetry": "A1g", "area_percent_of_strongest": null, "kinetic_energy_and_motion": "O 86%"}, {"frequency_cm-1": 995, "symmetry": "B1g", "area_percent_of_strongest": null, "kinetic_energy_and_motion": "O 66%, P 34%; stretches P–O"}, {"frequency_cm-1": 1042, "symmetry": "Eg", "area_percent_of_strongest": null, "kinetic_energy_and_motion": "O 74%, P 25%; stretches P–O"}, {"frequency_cm-1": 1061, "symmetry": "B2g", "area_percent_of_strongest": null, "kinetic_energy_and_motion": "O 75%, P 24%; stretches P–O"}, {"frequency_cm-1": 1085, "symmetry": "A1g", "area_percent_of_strongest": null, "kinetic_energy_and_motion": "O 96%; stretches P–O"}, {"frequency_cm-1": 1129, "symmetry": "B2g", "area_percent_of_strongest": null, "kinetic_energy_and_motion": "O 86%; stretches P–O"}, {"frequency_cm-1": 1130, "symmetry": "B1g", "area_percent_of_strongest": null, "kinetic_energy_and_motion": "O 69%, P 31%; stretches P–O"}, {"frequency_cm-1": 1143, "symmetry": "Eg", "area_percent_of_strongest": null, "kinetic_energy_and_motion": "O 75%, P 23%; stretches P–O"}, {"frequency_cm-1": 1148, "symmetry": "Eg", "area_percent_of_strongest": null, "kinetic_energy_and_motion": "O 81%; stretches P–O"}, {"frequency_cm-1": 1209, "symmetry": "A1g", "area_percent_of_strongest": null, "kinetic_energy_and_motion": "O 74%, P 26%; stretches P–O"}], "optical_modes_by_where_symmetry_allows_them": {"Raman": "9A1g + 9B1g + 8B2g + 21Eg", "infrared": "10A2u + 20Eu", "neither Raman nor infrared": "10A1u + 10A2g + 8B1u + 7B2u"}, "mean_electronic_permittivity_in_PBEsol": null}, "ground_state": {"method": "r²SCAN+U", "program": "dft", "energy_above_hull_meV_per_atom": 0, "magnetic_order": "antiferromagnetic"}, "notes_on_the_results": {"notes": ["Those differ slightly, which adds to the error of any difference between the runs, and can by itself fail a check.", "Its lines under 50 cm⁻¹ aren't counted among the strongest, in the shares or in the efficiencies. They lie close to the laser's own line, and their areas go nearly as the inverse square of an unsure frequency. As calculated, and in percent of the strongest line above 50 cm⁻¹, the area is 25 at 45 cm⁻¹.", "By the unsettled areas, the line of largest area above 50 cm⁻¹, at 975 cm⁻¹ and of symmetry A1g, has an efficiency of 269 × 10⁻⁹ per cm and steradian, and 39% of the area of all the lines above 50 cm⁻¹. Together, they have 693 × 10⁻⁹ per cm and steradian.", "In the vibration at 975 cm⁻¹, with the largest move of an atom taken as 0.1 Å, the first-order changes of length include −0.01 to +0.12 Å for Mo–O (1.67 to 1.99 Å long, and changing most at 1.67).", "For the three strongest lines above 50 cm⁻¹ by the unsettled areas, the sites with at least 15% of the kinetic energy are: O1 (84%) in the A1g line at 975 cm⁻¹; O2 (61%) and P (24%) in the A1g line at 276 cm⁻¹; P (34%), O2 (27%), Al (21%) and O3 (19%) in the B2g line at 219 cm⁻¹. An element's sites are numbered in the structure's order.", "With a least direct gap of only 1.15 eV in PBEsol, the Raman strengths are rough, and in our test a gap of 1.2 eV gave ZnO the wrong strongest line. They grow fast as a gap narrows, so any error in the gap shows in them, and a laser of 2.33 eV that is near the real gap, or above it, gives other strengths, by resonance.", "A separate calculation of its harmonic spectrum, by frozen waves, found no imaginary mode at its own wavevectors."]}, "run_times": {"this_property": ["r²SCAN+U finite-difference Γ-point phonons with their ground state (52 atoms, 3×3×3 k-mesh, spin-polarised): 24 min on 16 vCPUs (AMD EPYC).", "PBEsol single point (52 atoms, 3×3×3 k-mesh, spin-polarised): 21 s on 16 vCPUs (Intel Xeon).", "PBEsol DFPT Raman tensors and χ⁽²⁾ with their ground state (52 atoms, 3×3×3 k-mesh, 4×4×4 k-mesh for the field's response in a reduced basis, spin-polarised): 29 min on 16 vCPUs (AMD EPYC).", "PBEsol single point, 2 runs (52 atoms, spin-polarised): 20 s (3×3×3 k-mesh) and 60 s (54 k-points) on 16 vCPUs.", "PBEsol single point with band energies, 2 runs (52 atoms, 54 k-points, spin-polarised): 2.7 min (bands at 23 k-points) and 4.7 min (bands at 53 k-points) on 16 vCPUs (Intel Xeon).", "Together these used 17 vCPU-hours."]}}